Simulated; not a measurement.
{"material": "amorphous Fe₅₈B₂₄Co₁₈", "nominal_atomic_percent": {"B": 24.0, "Co": 18.0, "Fe": 58.0}, "how_its_cells_were_made": "The learned potential PET-OMat-S 1.0 cooled 4 melts of about 100 atoms (starting temperature 2300 to 2900 K) at 63 to 79 K/ps, with its pressure corrected to DFT's, to 45% of their starting temperature, and then to 300 K in a few ps. VASP, in r²SCAN at one k-point, with collinear spin from a ferromagnetic start, then relaxed each glass's atoms and volume at 0 K. So fast a quench leaves more disorder than a real glass has, and the composition may really crystallise or unmix.", "cell": "Number 4 of 4. One cell's values scatter about the glass's.", "atoms_in_the_cell": {"B": 24, "Co": 18, "Fe": 58}, "structure": {"method": "A learned potential's quench, relaxed in r²SCAN by VASP.", "cubic_cell_side_angstrom": 10.052, "positions_angstrom": {"B": [[1.23, 2.95, 6.68], [3.12, 8.11, 3.69], [6.14, 4.01, 5.25], [2.15, 3.65, 3.78], [10.04, 6.86, 0.26], [0.36, 9.33, 7.9], [0.82, 2.26, 8.23], [0.38, 7.12, 4.34], [8.98, 1.63, 5.33], [8.05, 0.43, 0.25], [4.09, 0.79, 8.68], [4.0, 7.21, 7.12], [5.89, 9.7, 2.45], [6.22, 7.0, 5.29], [8.71, 7.02, 1.38], [6.05, 7.66, 9.62], [6.27, 4.57, 2.16], [5.15, 1.17, 2.12], [0.22, 6.22, 8.73], [7.32, 3.19, 1.87], [0.17, 4.33, 6.24], [4.25, 4.17, 7.56], [6.91, 5.49, 5.99], [9.4, 3.13, 9.05]], "Co": [[7.06, 1.99, 5.68], [5.08, 8.07, 1.34], [5.96, 0.87, 7.38], [3.52, 9.26, 9.96], [6.77, 6.37, 1.46], [0.33, 6.48, 2.28], [8.41, 4.79, 2.57], [7.11, 1.2, 1.82], [0.11, 0.43, 4.26], [9.17, 2.74, 7.06], [8.64, 0.28, 6.84], [1.48, 1.6, 2.7], [6.53, 5.49, 3.94], [3.65, 0.51, 6.69], [8.94, 8.2, 3.19], [1.53, 9.92, 1.0], [9.47, 8.79, 0.01], [2.64, 2.12, 5.25]], "Fe": [[7.73, 0.22, 4.01], [3.45, 4.19, 9.57], [7.27, 4.07, 10.05], [1.23, 8.69, 3.1], [1.48, 7.93, 9.27], [0.51, 6.32, 6.55], [2.89, 3.7, 1.81], [9.02, 2.47, 0.92], [7.93, 6.77, 9.48], [2.41, 7.08, 5.32], [5.23, 0.47, 4.58], [6.38, 6.99, 7.47], [3.89, 7.06, 9.33], [6.2, 2.73, 3.59], [4.44, 5.57, 1.39], [0.48, 2.85, 4.8], [4.59, 8.33, 5.52], [9.46, 0.27, 1.94], [4.72, 2.73, 6.04], [8.53, 5.21, 7.62], [4.92, 8.9, 8.03], [5.69, 0.32, 0.08], [2.34, 8.58, 7.16], [0.95, 0.87, 6.57], [9.03, 7.82, 7.64], [2.75, 7.6, 1.55], [2.42, 5.79, 3.19], [1.79, 5.61, 0.44], [7.37, 8.73, 1.23], [6.54, 3.87, 7.32], [4.64, 6.85, 3.51], [0.6, 3.89, 2.3], [9.66, 0.88, 9.08], [1.31, 2.79, 0.13], [3.75, 2.01, 3.29], [6.64, 8.11, 3.58], [2.44, 4.46, 5.8], [2.7, 5.79, 7.79], [6.99, 8.93, 6.04], [0.14, 8.68, 5.69], [8.41, 6.81, 5.23], [3.46, 1.56, 0.6], [9.52, 4.86, 0.26], [4.29, 4.28, 3.86], [4.73, 5.57, 6.04], [7.52, 1.9, 8.85], [5.56, 5.35, 9.06], [8.31, 4.07, 5.14], [2.52, 9.81, 4.81], [7.35, 9.23, 8.7], [3.69, 9.73, 2.53], [8.75, 2.42, 3.32], [0.35, 5.13, 4.33], [0.85, 4.33, 8.2], [1.96, 0.47, 8.75], [5.22, 3.08, 1.25], [2.89, 2.55, 7.87], [5.14, 2.6, 8.82]]}}, "density": {"method": "The volume that VASP's r²SCAN gave after the learned potential's quench.", "known_error": "Against 31 measured amorphous metals it was 3% high on average, and its root-mean-square error in a change was 9%.", "g_per_cm3": 7.45}}